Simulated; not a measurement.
{"formula": "SrS3", "space_group": "Aea2", "property": "lattice thermal conductivity", "of": {"temperature_K": 600}, "method": {"name": "the phonons' Boltzmann equation by relaxation times, with three-phonon and isotope scattering, and wave-like tunnelling between branches, on forces from r²SCAN+rVV10", "program": "The DFT code and phono3py 4.13, with our own scripts for the force constants", "known_error": "In our tests near 300 K, some in PBEsol, crystals that were too anharmonic for this method or had imaginary modes came out at 0.3 to 4 times the measured value."}, "notes": ["An element's sites are numbered in the order in which the structure lists them.", "Wavevectors q are in the reciprocal axes of the conventional cell.", "The remaining notes are on the crystal's structure and ground state.", "A real form can lie above another if it is made at high pressure or temperature. DFT can also misrank two forms, as r²SCAN puts rutile above anatase, and hcp Co above bcc.", "The gap in r²SCAN+rVV10 is typically 20 to 30% too narrow, by our tests."], "caution": "Some of these results are doubtful; see the notes after them.", "values": {"conductivity_W_per_m_K": null}, "structure": {"cell": {"a": 6.825, "b": 8.121, "c": 7.088}, "sites": [["Sr", "4a", 0, 0, 0], ["S", "4a", 0, 0, 0.4635], ["S", "8b", 0.1394, 0.1673, 0.6405]], "relaxed_in": "r²SCAN+rVV10", "starting_structure": "a calculated one from the Materials Project"}, "ground_state": {"method": "r²SCAN+rVV10", "program": "dft", "energy_above_hull_meV_per_atom": 22, "magnetic_order": "none"}, "notes_on_the_results": {"notes": ["The conductivity isn't settled, since the fitted force constants give imaginary phonons, among them one of 19i cm⁻¹ at q = (0, 1/2, 0) (in the Brillouin zone of Aea2), with 66% of its kinetic energy on S (39% on S1 and 27% on S2) and 34% on Sr, so the crystal may be unstable at 0 K in this method, though the error from the fit or the k-points can be as large in a soft mode.", "With the imaginary modes simply left out, phono3py gives 0.55 W/(m K) at 600 K, as a mean over directions, with principal values from 0.37 to 0.76. That is by relaxation times and tunnelling, and without four-phonon scattering. It may be far off, and counts as no value. In our test in DFT, five real crystals with modes of up to 110i cm⁻¹ came out at 0.3 to 1.9 times their measured conductivities.", "A separate calculation of its harmonic spectrum, by frozen waves, found no imaginary mode at its own wavevectors.", "The remaining notes are on the crystal's structure and ground state.", "Another structure of this formula, one built by analogy with a form of BaS₃, in space group P-42_1m, lies 10 meV per atom below the crystal."]}, "run_times": {"this_property": ["Drawing of randomly displaced supercells: 2 s on 4 vCPUs (AMD EPYC).", "r²SCAN+rVV10 single point, 130 runs: from 4 s (32 atoms, 2×2×2 k-mesh) to 25 s (40 atoms, 18 k-points) on 16 vCPUs (AMD EPYC), summing to 22 min.", "r²SCAN+rVV10 single point, 52 runs: from 10 s (24 atoms, 2×2×2 k-mesh) to 24 s (40 atoms, 4 k-points) on 4 vCPUs (AMD EPYC), summing to 15 min.", "r²SCAN DFPT permittivity and Born charges with their ground state (8 atoms, 128 k-points, further k-points of its own for the field's response): 29 s on 16 vCPUs (Intel Xeon).", "phono3py, harmonic phonons, after a fit of force constants to given forces (8 atoms, 1,458 q-points): 49 s on 16 vCPUs (AMD EPYC).", "phono3py, phonon Boltzmann transport by relaxation times with three-phonon scattering, after a fit of force constants to given forces (8 atoms, 1,458 q-points): 4.2 min on 16 vCPUs (AMD EPYC).", "Together these used 8.4 vCPU-hours."]}}